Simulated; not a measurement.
{"title": "Oxidant's insertion, on α-cristobalite SiO₂(101) with 4.9 single silanols per nm²: first HfCp(NMe₂)₃ binds at O–H and loses NMe₂ as HNMe₂; and in this step O₃ adds across a C–C bond of the grafted group's Cp", "sort": "oxidant's insertion", "process": "Steps of this sort occur in a co-reactant's half-cycle of atomic layer deposition. These molecules and this surface are one of many combinations that were calculated for comparison, and need not be a working process.", "equation": "O–Hf(C₅H₅)(NMe₂)₂* + O₃ → O–Hf(NMe₂)₂(C₅H₅O₃)*", "notation": "A star marks what is bound to the surface. The atoms before a grafted atom count the surface's hydrogens that its ligands have taken, and it may be bonded to more. Cp is cyclopentadienyl and NMe₂ is dimethylamido.", "surface": "α-cristobalite SiO₂(101) with 4.9 single silanols per nm², carrying the product of O–H* + HfCp(NMe₂)₃ → O–Hf(C₅H₅)(NMe₂)₂* + HNMe₂. Its Hf atom is bonded to one O of the face's own", "molecules": ["HfCp(NMe₂)₃, (cyclopentadienyl)tris(dimethylamido)hafnium", "O₃, ozone"], "series": [{"series": "on several surfaces: first HfCp(NMe₂)₃ binds at X–H and loses NMe₂ as HNMe₂; and in this step O₃ adds across a C–C bond of the grafted group's Cp", "what_changes": "the surface", "here": "α-cristobalite SiO₂(101) with 4.9 single silanols per nm²"}, {"series": "on α-cristobalite SiO₂(101) with 4.9 single silanols per nm²: first M(C₅H₅)(NMe₂)₃ binds at O–H and loses NMe₂ as HNMe₂; and in this step O₃ adds across a C–C bond of the grafted group's Cp", "what_changes": "the central atom M", "here": "Hf"}], "method": {"slab": "The slab was cut from the bulk crystal, with two sheets of tetrahedra. Its lowest layers are held at the bulk's places, and their cut bonds are capped with H. Its top was annealed with the learned potential PET-MAD-S 1.6, and r²SCAN+rVV10 then chose among several forms. The cell has r²SCAN+rVV10's own lattice constants. For this record DFT relaxed all but the 40 held atoms of the slab's 140 (HfSi₃₂C₉H₃₂N₂O₆₄), in a periodic cell of 12.86 by 12.86 Å at 99° (1.63 nm²) that is 25 Å high.", "dft": "Plane-wave PAW DFT in our DFT code, with a cutoff of 540 eV (around which the plane waves fade out), the Γ point alone, Gaussian smearing of 0.01 eV and a dipole correction. Each gas is one molecule in a box, at the same cutoff. Structures were converged on r²SCAN+rVV10's own forces, to 0.03 eV/Å unless a doubt says otherwise, by our optimiser, in which a learned potential only chooses the next point. Each energy is then a single point with a search for lower electronic states, magnetic ones included. The values in HSE06-D3(BJ), rev-vdW-DF2 and RPBE are such single points on r²SCAN+rVV10's structures, and not those methods' own minima or saddles. RPBE has no dispersion term, so can put a state that dispersion binds, as it does a large adsorbed molecule, far too high.", "search": "Paths were searched with the potential PET-MAD (PET-MAD-S 1.6, learned from r²SCAN without spin), with D3(BJ) added. From 5 choices of reacting atoms it relaxed 242 poses with the bonds half made, tried to climb from 27 of them to saddles, and drove the bonds from 20 other starts, and found 14 paths, repeats included. A second learned potential made 142 further searches for saddles and relaxed 200 poses of the adsorbed gas. 9 of the lowest paths were then tried in DFT. The record gives one that runs downhill from the gas if there is one, and otherwise the lowest, preferring those without side reactions. Each saddle has a negative curvature in DFT, and was followed down on both sides. A lower path, or another reaction altogether, may exist. Any barrier between the gas and the path's start wasn't searched for in DFT.", "clusters": "A value “on a cluster” is the slab's in HSE06-D3(BJ), plus the named method's less HSE06-D3(BJ)'s on C6H12HfN2O4, which is cut from each structure around the reacting atoms, with H on its 4 cut bonds. A gas is its own cluster. Those runs are our DFT code's, all-electron and scalar-relativistic, with the functionals in x2c-TZVPPall with added diffuse functions, and with no counterpoise correction. Whatever the cluster leaves out, such as most of a molecule's binding by dispersion, stays the hybrid's.", "zero_point_terms": "They are harmonic, from the vibrations of 12 atoms at and around the reacting bonds, with all the others held. Each is for r²SCAN+rVV10's own states, and needn't suit a method whose value is between others."}, "known_errors": ["This sort of step hasn't been checked against measurements. Where 17 of our saddles' energies from the gas were set against experiments, mostly for small molecules on silicon and metals, r²SCAN+rVV10 was off by 0.38 eV on average (70% of their mean size), and too low in 16. On the same structures the error was 0.30 eV (55%) in rev-vdW-DF2, 0.28 eV (51%) in RPBE.", "In 97 random steps of this kind, searched with one potential, a second search with twice the tries found a path more than 0.1 eV lower, or one with no barrier, in 16, where barriers averaged 0.9 eV. Three slower ones hadn't ended, and neither search can find a mechanism that wasn't among its routes.", "On our structures, mostly of non-metals, VASP's single points repeated 133 of r²SCAN+rVV10's barriers to 0.008 eV on average (1% of their mean size), and 159 reaction energies to 0.012 eV (1%). A finer k-mesh moved such values by under 0.01 eV on average (under 1%), and by 0.17 eV at most.", "Energies are electronic ones, extrapolated to no smearing, with no zero-point, thermal or entropy terms and no spin–orbit coupling. They hold for this slab and coverage, and the slab's size wasn't varied for this case."], "doubts": ["Ozone is partly a diradical, which one determinant describes poorly, so its barriers are less sure than the others'.", "Some of these results are doubtful; see the notes after them."], "reacting_bonds": {"site_and_mechanism": "across two of the ring's carbons", "bonds_to_form": ["C113–O141", "C117–O143"], "bonds_free_to_break_or_stay": ["Hf112–C113", "Hf112–C117"]}, "outcome": "One saddle was found on the path.", "values": [{"quantity": "barrier", "definition": "The energy of the saddle less that of the adsorbed complex. The path itself starts 0.03 eV above the latter, and no barrier between those two was calculated.", "eV": {"r²SCAN+rVV10": 0.47, "HSE06-D3(BJ)": 0.63, "rev-vdW-DF2": 0.38, "RPBE": 0.69, "ωB97M-V on a cluster": null}, "agreement": "The slab's 3 methods with dispersion span 0.25 eV, or 53% of r²SCAN+rVV10's value.", "zero_point_term_to_add_eV": {"r²SCAN+rVV10": 0.01}}, {"quantity": "saddle's energy from the gas", "definition": "The energy of the saddle less that of the reactants apart. It's negative where the saddle lies below the gas's level.", "eV": {"r²SCAN+rVV10": -0.21, "HSE06-D3(BJ)": 0.21, "rev-vdW-DF2": -0.2, "RPBE": 0.42, "ωB97M-V on a cluster": null}, "agreement": "The slab's 3 methods with dispersion disagree on the sign, and span 0.42 eV, or 200% of r²SCAN+rVV10's value. RPBE, without dispersion, has the opposite sign to r²SCAN+rVV10.", "zero_point_term_to_add_eV": {"r²SCAN+rVV10": 0.03}}, {"quantity": "reverse barrier", "definition": "The energy of the saddle less that of the path's end.", "eV": {"r²SCAN+rVV10": 0.64, "HSE06-D3(BJ)": 1.03, "rev-vdW-DF2": 0.45, "RPBE": 0.37, "ωB97M-V on a cluster": null}, "agreement": "The slab's 3 methods with dispersion span 0.58 eV, or 91% of r²SCAN+rVV10's value.", "zero_point_term_to_add_eV": {"r²SCAN+rVV10": -0.08}}, {"quantity": "adsorption energy, with the surface already a radical", "definition": "The energy of the adsorbed complex less that of the reactants apart. In that state the surface already has unpaired spins, so the gas isn't merely adsorbed. Only places near the reacting sites were searched.", "eV": {"r²SCAN+rVV10": -0.68, "HSE06-D3(BJ)": -0.42, "rev-vdW-DF2": -0.58, "RPBE": -0.27, "ωB97M-V on a cluster": null}, "agreement": "The slab's 3 methods with dispersion agree on the sign, and span 0.26 eV, or 38% of r²SCAN+rVV10's value. RPBE, without dispersion, has the same sign as r²SCAN+rVV10.", "zero_point_term_to_add_eV": {"r²SCAN+rVV10": 0.02}}, {"quantity": "reaction energy", "definition": "The energy of the path's end less that of the reactants apart. It's negative where the step releases energy. The product is the minimum in which this path ends, and may not be the lowest.", "eV": {"r²SCAN+rVV10": -0.84, "HSE06-D3(BJ)": -0.82, "rev-vdW-DF2": -0.65, "RPBE": 0.04, "ωB97M-V on a cluster": null}, "agreement": "The slab's 3 methods with dispersion agree on the sign, and span 0.19 eV, or 23% of r²SCAN+rVV10's value. RPBE, without dispersion, has the opposite sign to r²SCAN+rVV10.", "zero_point_term_to_add_eV": {"r²SCAN+rVV10": 0.11}}, {"quantity": "reaction energy to the lowest product found", "definition": "The same equation's energy, to the lowest product of a separate search over sites and conformers, which a learned potential proposed and DFT relaxed. No path to that product was calculated. This case's series take this value. Its route or site, before it relaxed: across two of the ring's carbons. In it Hf112 is bonded to O98, N133, N124, C115 and O105; C113 is bonded to H118, O141, C117 and C114; C114 is bonded to H119, O143, C115 and C113; O141 is bonded to O142 and C113; O143 is bonded to C114 and O142.", "eV": {"r²SCAN+rVV10": -1.06, "HSE06-D3(BJ)": -1.16, "rev-vdW-DF2": -0.83, "RPBE": -0.17}, "agreement": "The slab's 3 methods with dispersion agree on the sign, and span 0.33 eV, or 31% of r²SCAN+rVV10's value. RPBE, without dispersion, has the same sign as r²SCAN+rVV10."}], "rate_constants": {"about": "log₁₀ of rates in s⁻¹ over one saddle at one site, by harmonic transition-state theory. Each takes its method's energies, and r²SCAN+rVV10's quantum vibrations of the atoms that the zero-point terms cover, with those under 50 cm⁻¹ raised to that. The spread is that of the methods with dispersion. It isn't the whole error, since tunnelling, other paths, anharmonic motion and the other atoms' entropy are left out. None is given where a barrier is too low for the theory, or from a molecule that the method binds by under 3kT. They haven't been checked against measurements, and aren't rates of growth or etching.", "tables": [{"of": "From the gas over the saddle. It's for a free site and an ideal gas at 1 Torr, and holds while adsorbed molecules mostly desorb again. None is given where they would mostly fill the site.", "rates": [{"celsius": 100, "log10_per_second": {"r²SCAN+rVV10": 3.0, "HSE06-D3(BJ)": -2.6, "rev-vdW-DF2": 2.9, "RPBE": -5.5}, "spread_in_decades": 5.6}, {"celsius": 200, "log10_per_second": {"r²SCAN+rVV10": 2.5, "HSE06-D3(BJ)": -1.9, "rev-vdW-DF2": 2.5, "RPBE": -4.1}, "spread_in_decades": 4.4}, {"celsius": 300, "log10_per_second": {"r²SCAN+rVV10": 2.3, "HSE06-D3(BJ)": -1.3, "rev-vdW-DF2": 2.2, "RPBE": -3.2}, "spread_in_decades": 3.6}, {"celsius": 400, "log10_per_second": {"r²SCAN+rVV10": 2.1, "HSE06-D3(BJ)": -1.0, "rev-vdW-DF2": 2.1, "RPBE": -2.5}, "spread_in_decades": 3.1}]}, {"of": "From the adsorbed complex over the saddle. The molecule can desorb instead, so this doesn't rank gases by how readily they react.", "rates": [{"celsius": 100, "log10_per_second": {"r²SCAN+rVV10": 5.2, "HSE06-D3(BJ)": 3.1, "rev-vdW-DF2": 6.4, "RPBE": 2.3}, "spread_in_decades": 3.3}, {"celsius": 200, "log10_per_second": {"r²SCAN+rVV10": 6.5, "HSE06-D3(BJ)": 4.9, "rev-vdW-DF2": 7.5, "RPBE": 4.2}, "spread_in_decades": 2.6}, {"celsius": 300, "log10_per_second": {"r²SCAN+rVV10": 7.4, "HSE06-D3(BJ)": 6.0, "rev-vdW-DF2": 8.2, "RPBE": 5.5}, "spread_in_decades": 2.2}, {"celsius": 400, "log10_per_second": {"r²SCAN+rVV10": 8.0, "HSE06-D3(BJ)": 6.8, "rev-vdW-DF2": 8.7, "RPBE": 6.4}, "spread_in_decades": 1.9}]}, {"of": "Backwards from the path's end over the saddle.", "rates": [{"celsius": 100, "log10_per_second": {"r²SCAN+rVV10": 5.7, "HSE06-D3(BJ)": 0.4, "rev-vdW-DF2": 8.2, "RPBE": 9.2}, "spread_in_decades": 7.8}, {"celsius": 200, "log10_per_second": {"r²SCAN+rVV10": 7.4, "HSE06-D3(BJ)": 3.2, "rev-vdW-DF2": 9.4, "RPBE": 10.2}, "spread_in_decades": 6.2}, {"celsius": 300, "log10_per_second": {"r²SCAN+rVV10": 8.5, "HSE06-D3(BJ)": 5.1, "rev-vdW-DF2": 10.2, "RPBE": 10.8}, "spread_in_decades": 5.1}, {"celsius": 400, "log10_per_second": {"r²SCAN+rVV10": 9.3, "HSE06-D3(BJ)": 6.4, "rev-vdW-DF2": 10.7, "RPBE": 11.3}, "spread_in_decades": 4.3}]}]}, "notes": ["HSE06-D3(BJ)'s values, and those on a cluster that build on them, are less sure, since the program warned of the adsorbed complex (changed order).", "ωB97M-V on a cluster gave no energy for the arriving gas, the saddle and the adsorbed complex. A closed shell or a doublet on the cluster can't stand for the slab's spin."], "states": {"about": "All of these are r²SCAN+rVV10's, unless a key names another method. An atom's number is its place in the cell, and a bonded neighbour is any atom within about 1.3 times the sum of the covalent radii, which at a saddle can be a mere contact. Energies count from the surface before the step, with any arriving gas far away. An imaginary wavenumber is from DFT's curvature along a direction that the optimiser's model gave, so its size is a lower limit. Stiff vibrations are the harmonic ones above 1300 cm⁻¹, of the atoms around the reacting bonds alone. Atoms' moments are Hirshfeld's. A slab's gap and edges are those of the whole thin slab at its k-points, surface states and underside included, so they aren't the material's own. Where a molecule has no bound empty level, its LUMO is a state of its box. The dipole is the whole cell's, and is positive where its positive end is on top.", "in_order": [{"state": "the surface before the step", "is": "a minimum", "lengths_Å": {"Hf112–C113": 2.48, "Hf112–C117": 2.5}, "stiff_vibrations_per_cm": [1306, 1351, 1426, 1442, 3208, 3220, 3234, 3237], "bonded_neighbours_Å": {"Hf112": "O98 1.98, N133 2.01, N124 2.10, C114 2.48, C113 2.48, C117 2.50, C115 2.51, C116 2.52, C134 2.80", "C113": "H118 1.08, C117 1.42, C114 1.42, Hf112 2.48", "C117": "H122 1.08, C113 1.42, C116 1.42, Hf112 2.50"}, "bader_charges_e": {"Hf112": 2.42, "C113": -0.17, "C117": -0.16}, "gap_eV": {"r²SCAN+rVV10": 4.27, "HSE06-D3(BJ)": 5.05}, "band_edges_from_the_vacuum_eV": {"r²SCAN+rVV10": {"highest_filled": -5.33, "lowest_empty": -1.06}, "HSE06-D3(BJ)": {"highest_filled": -5.92, "lowest_empty": -0.87}}, "dipole_e_Å": 0.47}, {"state": "the arriving gas", "is": "a molecule of O₃", "bonded_neighbours_Å": {"O141": "O142 1.27", "O143": "O142 1.27"}, "bader_charges_e": {"O141": -0.1, "O143": -0.1}, "moments_muB": {"molecule": 0.0, "O141": 0.34, "O143": -0.34}, "homo_lumo_gap_eV": {"r²SCAN+rVV10": 2.37, "HSE06-D3(BJ)": 4.42}}, {"state": "the adsorbed complex", "is": "a minimum off the path, the lowest that was found with the gas whole, which may lie at another site", "energy_eV": -0.68, "lengths_Å": {"O143–H110": 1.6, "O141–H108": 1.68}, "stiff_vibrations_per_cm": [1343, 1417, 1429, 3204, 3206, 3219, 3278], "bonded_neighbours_Å": {"H108": "O104 0.99", "H110": "O106 1.00", "O141": "O142 1.31", "O143": "O142 1.36"}, "bader_charges_e": {"H108": 0.66, "H110": 0.65, "O141": -0.35, "O143": -0.46, "sum over the atoms from the gas": -0.72}, "moments_muB": {"cell": 1.74, "O142": 0.34, "N124": 0.33, "O141": 0.31, "N133": 0.28}, "gap_eV": {"r²SCAN+rVV10": 0.02, "HSE06-D3(BJ)": 0.62}, "dipole_e_Å": 0.91}, {"state": "the path's start", "is": "a minimum", "energy_eV": -0.65, "lengths_Å": {"C113–O141": 2.92, "C117–O143": 3.4, "Hf112–C113": 2.46, "Hf112–C117": 2.49}}, {"state": "the saddle", "is": "a saddle", "energy_eV": -0.21, "lengths_Å": {"C113–O141": 1.66, "C117–O143": 2.67, "Hf112–C113": 2.71, "Hf112–C117": 2.6}, "angles_deg": {"Hf112–C113–O141": 164, "Hf112–C117–O143": 161}, "imaginary_wavenumber_per_cm": 245, "stiff_vibrations_per_cm": [1377, 1431, 3187, 3226, 3237, 3254], "bonded_neighbours_Å": {"Hf112": "O98 1.97, N133 2.00, N124 2.02, C114 2.48, C115 2.54, C116 2.57, C117 2.60, C113 2.71, C134 2.79", "C113": "H118 1.08, C114 1.47, C117 1.48, O141 1.66, Hf112 2.71", "C117": "H122 1.08, C116 1.39, C113 1.48, Hf112 2.60", "O141": "O142 1.39, C113 1.66", "O143": "O142 1.33"}, "bader_charges_e": {"Hf112": 2.39, "C113": 0.16, "C117": -0.11, "O141": -0.36, "O143": -0.38, "sum over the atoms from the gas": -0.72}, "moments_muB": {"cell": 0.0}, "gap_eV": {"r²SCAN+rVV10": 1.07, "HSE06-D3(BJ)": 1.59}, "dipole_e_Å": 0.59}, {"state": "the path's end", "is": "a minimum", "energy_eV": -0.84, "lengths_Å": {"C113–O141": 1.46, "C117–O143": 1.46, "Hf112–C113": 2.93, "Hf112–C117": 2.93}, "stiff_vibrations_per_cm": [1304, 1331, 1343, 1353, 2989, 3132, 3201, 3239], "bonded_neighbours_Å": {"Hf112": "O98 1.99, N124 2.00, N133 2.01, C114 2.38, C115 2.51, C116 2.61, C134 2.77", "C113": "H118 1.09, O141 1.46, C114 1.49, C117 1.57", "C117": "H122 1.10, O143 1.46, C116 1.51, C113 1.57", "O141": "O142 1.42, C113 1.46", "O143": "C117 1.46, O142 1.47"}, "bader_charges_e": {"Hf112": 2.38, "C113": 0.39, "C117": 0.4, "O141": -0.51, "O143": -0.54, "sum over the atoms from the gas": -1.11}, "gap_eV": {"r²SCAN+rVV10": 2.97, "HSE06-D3(BJ)": 3.92}, "dipole_e_Å": 0.46}]}, "structures": {"about": "Positions in Å of the reacting groups and the atoms that hold them, with the vacuum along +z. The slab is periodic in its plane, so two bonded atoms may be printed a cell apart. The minima and saddles are r²SCAN+rVV10's.", "the path's start": "Hf112 1.09 10.98 15.85; C113 2.43 8.91 15.78; C114 3.18 9.84 16.52; C116 1.32 9.31 17.74; C117 1.27 8.58 16.53; H118 2.67 8.55 14.79; H122 0.49 7.90 16.22; O141 3.74 6.31 15.60; O142 2.75 5.75 14.95; O143 1.77 5.31 15.73", "the saddle": "Hf112 1.03 10.82 15.85; C113 2.28 8.44 15.53; C114 3.04 9.44 16.29; C116 1.18 8.88 17.52; C117 1.02 8.26 16.29; H118 2.25 8.48 14.45; H122 0.15 7.73 15.92; O141 3.19 7.06 15.76; O142 2.50 5.99 15.19; O143 1.48 5.65 15.97", "the path's end": "Hf112 1.03 10.89 15.90; C113 2.54 8.42 15.48; C114 2.94 9.56 16.36; C116 1.02 8.69 17.32; C117 1.14 7.97 16.00; H118 2.59 8.59 14.40; H122 0.33 8.14 15.27; O141 3.35 7.25 15.81; O142 2.49 6.18 15.44; O143 1.27 6.53 16.18"}, "notes_on_the_results": {"doubts": ["In the adsorbed complex the surface's own atoms have moments of 1.0 μB in all, where they had almost none. So an electron has already passed, or a bond has opened, and any value that counts from that state isn't from the unreacted gas.", "Another proposed path, which might be lower, came to nothing in DFT. The path has a hump, at which no saddle was found.", "The total spin changes between the reactants apart and the adsorbed complex. The crossing between the spin states wasn't calculated, and may lie higher or slow the step.", "The program warned of the electronic state or energy of the adsorbed complex (uncompensated moments)."]}, "run_times": ["search for the lowest product with the learned potential PET-MAD and D3(BJ), 2 runs (143 to 150 atoms): 647 to 679 s each on 16 vCPUs (Intel Xeon).", "first guesses at the step's saddles with the learned potential PET-MAD and D3(BJ), 2 runs (143 to 150 atoms): 430 to 667 s each on 16 vCPUs (AMD EPYC, Intel Xeon).", "relaxations with a learned potential, and not DFT, 3 runs (140 to 143 atoms): 28 to 47 s each on one shared H100.", "checks of the proposed structures with the learned potential PET-MAD and D3(BJ), 3 runs (143 to 150 atoms): 40 to 454 s each on 8 vCPUs (AMD EPYC, Intel Xeon).", "r²SCAN+rVV10 relaxation in our DFT code, with the learned potential PET-MAD choosing the steps, 16 runs (112 to 143 atoms): 32 to 3,120 s each on 16 vCPUs (AMD EPYC, Intel Xeon).", "r²SCAN+rVV10 single point in our DFT code, with a search for lower electronic states, 18 runs (112 to 143 atoms): 43 to 410 s each on 16 vCPUs (AMD EPYC, Intel Xeon).", "r²SCAN+rVV10 relaxation of a molecule in our DFT code, with the learned potential PET-MAD choosing the steps (38 atoms): 103 s on 16 vCPUs (AMD EPYC).", "r²SCAN+rVV10 single point of a molecule in our DFT code, with a search for lower electronic states (38 atoms): 48 s on 16 vCPUs (AMD EPYC).", "search for the step's paths with the learned potential PET-MAD and D3(BJ) (143 atoms): 5,871 s on 16 vCPUs (AMD EPYC).", "searches for saddles and their ends with a learned potential, and not DFT, 3 runs (143 atoms): 6 to 49 s each on one shared H100.", "turning groups about their bonds, with no energies: 6 s on 4 vCPUs (AMD EPYC).", "r²SCAN+rVV10 relaxation of a molecule in our DFT code, with the learned potential PET-MAD choosing the steps, 2 runs (3 atoms): 18 to 55 s each on 8 vCPUs (AMD EPYC).", "r²SCAN+rVV10 single point of a molecule in our DFT code, with a search for lower electronic states, 2 runs (3 atoms): 31 to 55 s each on 8 vCPUs (AMD EPYC).", "r²SCAN+rVV10 search for saddles and their ends in our DFT code, with the learned potential PET-MAD choosing the steps (143 atoms): 24,070 s on 16 vCPUs (AMD EPYC).", "rev-vdW-DF2 single point in our DFT code, with a search for lower electronic states, 2 runs (140 to 143 atoms): 83 to 118 s each on 16 vCPUs (AMD EPYC).", "RPBE single point in our DFT code, with a search for lower electronic states, 2 runs (140 to 143 atoms): 73 to 94 s each on 16 vCPUs (AMD EPYC, Intel Xeon).", "HSE06-D3(BJ) single point in our DFT code, with a search for lower electronic states, 2 runs (140 to 143 atoms): 17 to 20 s each on one H200.", "ωB97M-V single point in our DFT code, with a search for lower electronic states (143 atoms): 29 s on one H200.", "rev-vdW-DF2 single point of a molecule in our DFT code, with a search for lower electronic states (3 atoms): 19 s on 8 vCPUs (AMD EPYC).", "RPBE single point of a molecule in our DFT code, with a search for lower electronic states (3 atoms): 10 s on 8 vCPUs (AMD EPYC).", "HSE06-D3(BJ) single point of a molecule in our DFT code, with a search for lower electronic states (3 atoms): 12 s on 8 vCPUs (AMD EPYC).", "rev-vdW-DF2 single points on 3 structures in our DFT code, with a search for lower electronic states (143 atoms): 533 s on 16 vCPUs (AMD EPYC).", "RPBE single points on 3 structures in our DFT code, with a search for lower electronic states (143 atoms): 361 s on 16 vCPUs (AMD EPYC).", "HSE06-D3(BJ) single points on 3 structures in our DFT code, with a search for lower electronic states (143 atoms): 49 s on one H200.", "r²SCAN+rVV10 force constants by finite differences in our DFT code, 4 runs (140 to 143 atoms): 564 to 4,156 s each on 16 vCPUs (AMD EPYC).", "r²SCAN+rVV10 force constants by finite differences in our DFT code (3 atoms): 103 s on 8 vCPUs (AMD EPYC).", "single points of a molecule or a capped cluster in HSE06-D3(BJ), ωB97M-V, r²SCAN+rVV10, in a triple-zeta basis, in our DFT code, 2 runs (22 to 25 atoms): 29 to 59 s each on 8 vCPUs (AMD EPYC)."]}